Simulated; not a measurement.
{"formula": "MgHf5", "space_group": "P-62m", "property": "orbital make-up of the electronic states", "method": {"name": "r²SCAN, with Löwdin's projections of the states", "program": "our DFT code", "known_error": "In our tests on 61 crystals, our DFT code and VASP agreed within 0.05 eV on a centre and 1 point on a share nine times in ten, but another choice of orbitals often changes a share by 10 to 60% of itself, and typically moves a centre by 0.1 eV, or by 0.3 for an early metal's d and 0.7 for a metal's p."}, "notes": ["Our DFT code projects the states on free atoms' orbitals, made orthogonal by Löwdin's method, and our own script averages over energy, so counts and shares are approximate.", "A shell's centre is the mean energy of the middle 80% of its filled states, over all its element's atoms, and its marks are the means around their 10% and 90% points. Its count includes its share of the bonds, so a formally empty shell has one too.", "Energies are from the Fermi level, and states are counted down to −17 eV. A shell may have gaps between its marks, so its centre is a mean and needn't be a level. Weight in a distant band can pull a mark far out, and the centre too.", "Densities of states are of both spins, and are converged to about 5%, except beside narrow peaks and in dips. Those at the Fermi level are averaged over about 0.1 eV, so beside a steep edge they take in its tail.", "The rest of the states lies in shells that aren't named, such as most elements' outer s, or in no orbital, as between the atoms. Most metals' empty p shells aren't projected on, so their neighbours' counts and shares take in part of that weight.", "These states are calculated without spin–orbit coupling, which would split Hf 5d."], "structure": {"cell": {"a": 5.491, "c": 5.074}, "sites": [["Mg", "1a", 0, 0, 0], ["Hf", "2c", "1/3", "2/3", 0], ["Hf", "3g", 0.3293, 0, 0.5]], "relaxed_in": "r²SCAN", "starting_structure": "a calculated one from the Open Quantum Materials Database"}, "values": {"filled_shells": {"Hf 5d": {"electrons_per_atom": 3.1, "centre_eV": -1.41, "lower_mark_eV": -3.2, "upper_mark_eV": -0.3}}, "states_at_the_fermi_level_per_eV_per_atom": 0.66, "mean_states_per_eV_per_atom_in_ranges_from_the_fermi_level": {"−1.5 to 0 eV": 1.12, "−0.3 to 0 eV": 1.15, "0 to 0.3 eV": 0.59, "0 to 1.5 eV": 0.94}, "shares_at_the_fermi_level_percent": {"Hf 5d": 84, "the rest": 16}, "states_at_the_fermi_level_per_eV_per_atom_of_its_element": {"Hf 5d": 0.67}}, "ground_state": {"method": "r²SCAN", "program": "our DFT code", "energy_above_hull_meV_per_atom": 71, "magnetic_order": "none"}, "notes_on_the_results": {"notes": ["Within 1.5 eV of the Fermi level the density of states, per eV and atom and averaged over about 0.1 eV, is highest (1.58) at +1.00 eV. Within 1.5 eV of the Fermi level it is lowest (0.43) at the lower end of that range."]}, "run_times": {"this_property": ["Our DFT code, r²SCAN single point with density of states (6 atoms, 448 k-points, 2,548-point k-mesh for the density of states): 62 s on 4 vCPUs (AMD EPYC)."]}}